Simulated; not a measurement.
{"formula": "KAcTe4", "space_group": "P4/nbm", "property": "relaxed structure and formation energy", "method": {"name": "r²SCAN+rVV10", "program": "dft", "known_error": "On compounds with a large volume per atom in our tests, it missed measured formation enthalpies by 0.06 eV per atom and volumes by 1.7% on average."}, "notes": ["A learned potential took the relaxation's first steps, and DFT finished it. No distortion of lower symmetry was looked for, except any that an order of spins or orbitals brings, so the crystal may be unstable against one.", "The values with spin–orbit coupling rest on a further run, with no atom moved. All the others leave it out.", "The hull is built from a list of measured and predicted phases of these elements, in the same method. Most of those were relaxed by a learned potential and then loosely by DFT, which in a few left the potential's cell as it was.", "The formation energy is relative to bcc K, fcc Ac and trigonal Te.", "Our list of phases has no other structure of this formula, so none was compared.", "Actinium has no stable isotope, so this crystal is radioactive.", "Without spin–orbit coupling, a narrow gap in r²SCAN+rVV10 of a compound of Sb, Te, Hg or Tl can be too wide as well as too narrow."], "structure": {"origin_choice": 2, "cell": {"a": 7.095, "c": 8.848}, "sites": [["K", "2a", 0.25, 0.25, 0], ["Ac", "2b", 0.25, 0.25, 0.5], ["Te", "8m", 0.111, 0.889, 0.2689]], "relaxed_in": "r²SCAN+rVV10", "before_relaxation": {"source": "a calculated one from the Alexandria database", "space_group": "P4/nbm", "origin_choice": 2, "cell": {"a": 7.113, "c": 9.179}, "sites": [["K", "2a", 0.25, 0.25, 0], ["Ac", "2b", 0.25, 0.25, 0.5], ["Te", "8m", 0.1095, 0.8905, 0.2755]]}}, "values": {"formation_energy_eV_per_atom": -1.193, "energy_above_hull_meV_per_atom": 10, "cohesive_energy_eV_per_atom": 3.66, "band_gap_eV": 0.76, "gap_is_direct": false, "least_direct_gap_eV": 1.43, "density_g_per_cm3": 5.79, "volume_Å3_per_atom": 37.11, "magnetic_order": "none", "formation_energy_with_spin_orbit_eV_per_atom": -1.185, "band_gap_with_spin_orbit_eV": 0.7, "least_direct_gap_with_spin_orbit_eV": 1.29, "dimensions_of_bonding": 3, "is_polar": false, "nearest_neighbours_Å": {"Te–Te": 2.79, "Ac–Te": 3.42, "K–Te": 3.63}, "neighbours": {"K": "8 Te at 3.63 Å", "Ac": "8 Te at 3.42 Å [AcTe₈ square antiprism]", "Te": "1 Te at 2.79 Å, 2 Ac at 3.42 Å and 2 K at 3.63 Å"}, "lowest_mixture_of_other_formulas": [{"formula": "AcTe2", "space_group": "P4bm", "share_of_atoms": 0.5, "formation_energy_eV_per_atom": -1.687, "structure_is_by_analogy": true}, {"formula": "K2Te5", "space_group": "C2/m", "share_of_atoms": 0.292, "formation_energy_eV_per_atom": -0.619, "structure_is_by_analogy": true}, {"formula": "K2Te3", "space_group": "Pnma", "share_of_atoms": 0.208, "formation_energy_eV_per_atom": -0.858, "structure_is_from": "the Materials Project"}], "energy_above_that_mixture_meV_per_atom": 10}, "notes_on_the_results": {"notes": ["Through its 8 Te, Ac shares edges with 4 Ac. That count leaves out K.", "The relaxed crystal is itself among the listed phases, one built by analogy with a form of KPrTe₄.", "No moments survive from a start with parallel spins.", "The band gap is indirect, from Γ to a point near k = (0.29, 0.25, 0.04). The least direct gap lies at a point near k = (0.25, 0.25, 0). Here k is in the reciprocal axes of the conventional cell."]}, "run_times": {"relaxation_and_ground_state": ["The learned potential PET-MAD, first guess at the structure, which DFT may not use (12 atoms): 15 s on 4 vCPUs (AMD EPYC).", "r²SCAN+rVV10 single point, 3 runs (12 atoms): from 48 s (36 k-points) to 93 s (36 k-points, spin-polarised) on 4 vCPUs (Intel Xeon), summing to 3.5 min.", "r²SCAN+rVV10 relaxation, 2 runs (12 atoms): 36 s (96 k-points, 2 steps) and 1.9 min (36 k-points, 10 steps) on 16 vCPUs (Intel Xeon).", "r²SCAN+rVV10 single point with band energies (12 atoms, 54 k-points, bands at 39 k-points): 19 s on 16 vCPUs (Intel Xeon).", "r²SCAN+rVV10 single point with band energies (12 atoms, 54 k-points, bands at 11 k-points): 55 s on 4 vCPUs (Intel Xeon).", "r²SCAN+rVV10+SOC single point with band energies (12 atoms, 36 k-points, bands at 12 k-points): 2.8 min on 16 vCPUs (Intel Xeon).", "Together these used 1.8 vCPU-hours."]}}